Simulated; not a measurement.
{"material": "amorphous MgSiO₃ on monolayer MoS₂", "family": "amorphous insulators on monolayer channels", "design": {"channel": "MoS2", "host": "Si", "guest": "Mg", "share": 0.5, "nitrogen": 0}, "what": "one periodic stack of amorphous MgSiO₃ and monolayer MoS₂, with two interfaces", "formula": "Mg27Mo12H8O85S24Si27", "method": "A stack is periodic, with one perfect trigonal prismatic sheet of 12 formula units between the two faces of a film of the insulator. The film was melted and quenched alone by the learned potential PET-MAD, with every mass set to 25 u, and four hydrogens on each face, which extra anions balance (two H₂O in an oxide). Restraints kept it within 21 Å, the anions apart, and each hydrogen on an anion near its face. That potential, with D3's dispersion, laid the sheet on the film and set the stack's height. Then r²SCAN+rVV10 relaxed its atoms for up to about eight steps at Γ, and r²SCAN at one other k-point lined up the sheet and the film's middle by the potentials at their atoms. The insulator's edges are medians over 6 cells of the glass alone, which PET-MAD quenched and r²SCAN relaxed. They are from PBE0 with 1/ε∞ of exact exchange, in one snapshot of PET-MAD's zero-point and 300 K vibrations. The sheet is cut from the 2H crystal, as r²SCAN+rVV10 relaxes that. Its edges are the free sheet's in HSE06, each moved as spin–orbit coupling moves r²SCAN's. The code is our DFT code, but for the crystal, the spin–orbit shifts and the glass's ε∞, which are VASP's.", "check_against_measurements": {"summary": "This method failed its check, against 20 barriers for holes by photoemission on MoS₂ and WS₂ of one or more layers. A change of insulator was 1.31 eV off (root mean square), where 0.5 was allowed and predicting no change gives 1.28. The values were 1.0 eV off, and the worst, one each of TiO₂ and ZnO, 2.5 eV. Three changes of channel on silica were 0.95 eV off, against 0.57. Six conduction edges by internal photoemission were from 0.4 eV too low to 1.4 eV too high. These figures are from before hydrogen was tethered to the anions in the melt. The channel's gap, which the barrier for electrons subtracts, is unchecked, as are the density, the permittivity and the bonds.", "properties": {}}, "caveats": ["The barriers rest on the dipoles of the film's faces, which the potential and the assumed amount of hydrogen set, and the standard errors leave that out. The potential feels no long-range field, and nothing keeps a film unpolarised. So a stack's barriers are for the film's middle, between faces whose own can differ by 2 eV. An insulator that is grown on a sheet may meet it quite differently, and its screening of the sheet's gap isn't included.", "A stack has a gap if r²SCAN gives it over 0.3 eV at its one k-point. The others are averaged in, and the mean is unsound if they are the majority.", "By our own rule, a cell is partly crystallised if its cations' strongest Bragg peak is over half a perfect crystal's. Glassy ones have 0.15 to 0.4 of it, and some lie between.", "The hybrid's gaps of these glasses can miss those of real films by about 2 eV either way. Silica's is 9.9 eV against a measured 8.9 (Afanas'ev and Stesmans, 2000).", "The quick quench leaves defects in some films, such as molecules of water, or silicon with under four anions."], "against_photoemission": "This very pair wasn't compared. In the check's SiO₂ on monolayer MoS₂, the insulator's conduction edge over the channel's valence edge is 1.41 eV above one group's measured value. In the check's SiO₂ on multilayer MoS₂, the insulator's conduction edge over the channel's valence edge is 0.97 eV above one group's measured value. This design may miss by another amount.", "this_stack": {"electron_barrier_ev": 3.569, "hole_barrier_ev": 2.203, "r2scan_gap_at_one_k_point_ev": 1.245}, "mean_of_all_stacks": {"electron_barrier_ev": 2.913, "hole_barrier_ev": 2.859, "percent_with_a_gap": 100.0}, "partly_crystallised": false, "strongest_bragg_peak_of_the_cations": 0.191, "closest_pair_across_without_hydrogen": {"atoms": "S–O", "angstrom": 3.1}, "hydrogens_on_no_anion": 0, "oxygens_with_two_or_more_hydrogens": 0, "silicons_with_under_four_anions": 0, "quench_ps": 15.0, "structure_from_learned_potential": {"lattice_angstrom": [[11.0, 0.0, 0.0], [-5.5, 9.526, 0.0], [0.0, 0.0, 27.881]], "sites_fractional": [["Mo", 0.1712, 0.674, 0.0546], ["S", 0.8377, 0.34, 0.999], ["S", 0.8374, 0.3408, 0.1105], ["Mo", 0.3384, 0.0076, 0.0553], ["S", 0.0048, 0.6746, 0.9989], ["S", 0.0049, 0.6734, 0.1104], ["Mo", 0.1705, 0.1749, 0.0556], ["S", 0.8381, 0.8415, 0.9991], ["S", 0.8366, 0.8412, 0.1102], ["Mo", 0.3369, 0.507, 0.0549], ["S", 0.0046, 0.1739, 0.9993], ["S", 0.0032, 0.1743, 0.1108], ["Mo", 0.5037, 0.8411, 0.0546], ["S", 0.1704, 0.5067, 0.9991], ["S", 0.1704, 0.5075, 0.1105], ["Mo", 0.5036, 0.3402, 0.055], ["S", 0.1722, 0.0094, 0.0007], ["S", 0.1709, 0.0073, 0.111], ["Mo", 0.6704, 0.674, 0.0545], ["S", 0.3369, 0.3401, 0.9995], ["S", 0.3381, 0.3416, 0.111], ["Mo", 0.8374, 0.0081, 0.0548], ["S", 0.5035, 0.6742, 0.9989], ["S", 0.504, 0.6748, 0.1103], ["Mo", 0.6704, 0.1738, 0.0548], ["S", 0.3375, 0.8415, 0.999], ["S", 0.3374, 0.8404, 0.1105], ["Mo", 0.838, 0.5073, 0.0546], ["S", 0.5039, 0.1741, 0.9993], ["S", 0.5046, 0.1746, 0.1108], ["Mo", 0.0043, 0.8404, 0.0551], ["S", 0.6704, 0.5069, 0.999], ["S", 0.6711, 0.5079, 0.1103], ["Mo", 0.004, 0.3401, 0.0549], ["S", 0.671, 0.0078, 0.999], ["S", 0.6701, 0.0076, 0.1104], ["Si", 0.6114, 0.526, 0.3159], ["O", 0.3457, 0.4646, 0.6308], ["Si", 0.2699, 0.5301, 0.8252], ["O", 0.8931, 0.5222, 0.3789], ["O", 0.0508, 0.1123, 0.5544], ["Mg", 0.5322, 0.9877, 0.5105], ["O", 0.8531, 0.423, 0.5802], ["O", 0.4594, 0.7696, 0.7462], ["Mg", 0.0871, 0.8104, 0.6997], ["Mg", 0.106, 0.1582, 0.39], ["Si", 0.0734, 0.0809, 0.4998], ["Mg", 0.1057, 0.5486, 0.6447], ["Mg", 0.1066, 0.7595, 0.8014], ["O", 0.7126, 0.3172, 0.494], ["Si", 0.9674, 0.4786, 0.4197], ["O", 0.116, 0.4882, 0.4036], ["O", 0.6909, 0.1255, 0.3673], ["Si", 0.864, 0.5106, 0.7145], ["Mg", 0.8247, 0.7768, 0.7643], ["O", 0.575, 0.3144, 0.4197], ["Si", 0.3328, 0.5448, 0.582], ["O", 0.8055, 0.1561, 0.6044], ["O", 0.0308, 0.7073, 0.5451], ["O", 0.9553, 0.1589, 0.3555], ["O", 0.715, 0.0815, 0.4755], ["Mg", 0.5246, 0.5141, 0.5117], ["O", 0.6986, 0.8438, 0.7908], ["O", 0.9518, 0.9198, 0.487], ["O", 0.1602, 0.691, 0.3451], ["O", 0.6208, 0.2446, 0.6568], ["O", 0.116, 0.1136, 0.8358], ["O", 0.3418, 0.2352, 0.6087], ["O", 0.5947, 0.4917, 0.6092], ["O", 0.0716, 0.9133, 0.8972], ["O", 0.7168, 0.3814, 0.7413], ["Si", 0.7779, 0.789, 0.385], ["O", 0.9596, 0.6426, 0.749], ["O", 0.9429, 0.8633, 0.3832], ["Si", 0.6088, 0.8065, 0.5748], ["O", 0.376, 0.6828, 0.3919], ["Mg", 0.3555, 0.1321, 0.5528], ["Si", 0.7894, 0.7992, 0.492], ["Mg", 0.5994, 0.0841, 0.6101], ["Si", 0.5497, 0.2589, 0.4743], ["O", 0.4229, 0.5484, 0.4608], ["O", 0.1887, 0.8541, 0.4378], ["Mg", 0.4199, 0.2791, 0.3778], ["O", 0.5034, 0.1227, 0.7383], ["O", 0.929, 0.4247, 0.6881], ["O", 0.6977, 0.8304, 0.6234], ["O", 0.9674, 0.7099, 0.3004], ["O", 0.4402, 0.082, 0.4643], ["O", 0.9461, 0.835, 0.6058], ["Si", 0.8094, 0.2452, 0.4809], ["Si", 0.5539, 0.7094, 0.7772], ["O", 0.4395, 0.6112, 0.8184], ["Si", 0.2812, 0.6985, 0.7419], ["O", 0.5765, 0.3706, 0.3295], ["O", 0.2241, 0.5201, 0.8807], ["O", 0.7733, 0.0645, 0.2854], ["Mg", 0.7072, 0.3279, 0.3678], ["O", 0.7333, 0.1366, 0.7122], ["O", 0.9243, 0.7511, 0.2108], ["Mg", 0.3896, 0.1241, 0.6648], ["O", 0.343, 0.2452, 0.782], ["Mg", 0.0558, 0.7774, 0.3715], ["O", 0.7224, 0.7985, 0.4388], ["O", 0.2602, 0.1032, 0.4017], ["O", 0.5248, 0.8899, 0.5731], ["O", 0.2531, 0.6269, 0.4827], ["O", 0.9761, 0.8376, 0.8117], ["Si", 0.0735, 0.8067, 0.5917], ["O", 0.021, 0.1177, 0.6562], ["Mg", 0.8986, 0.9882, 0.5996], ["O", 0.0987, 0.2022, 0.4611], ["O", 0.4665, 0.5278, 0.3036], ["Si", 0.8655, 0.7296, 0.2651], ["Si", 0.2283, 0.6032, 0.3645], ["Si", 0.2727, 0.0199, 0.447], ["O", 0.8579, 0.9488, 0.869], ["Si", 0.0606, 0.0475, 0.7016], ["O", 0.8429, 0.8634, 0.2791], ["Mg", 0.7205, 0.421, 0.6247], ["Mg", 0.1648, 0.2629, 0.6002], ["Mg", 0.77, 0.7064, 0.6418], ["O", 0.5743, 0.8107, 0.2721], ["O", 0.5026, 0.8414, 0.462], ["O", 0.2023, 0.0306, 0.7003], ["O", 0.0458, 0.3599, 0.6127], ["Mg", 0.3239, 0.0512, 0.7692], ["O", 0.2151, 0.0631, 0.4961], ["Mg", 0.5149, 0.4024, 0.75], ["O", 0.6893, 0.6342, 0.361], ["O", 0.8759, 0.3102, 0.429], ["Si", 0.1884, 0.2238, 0.7923], ["O", 0.1031, 0.7315, 0.6387], ["O", 0.2158, 0.6248, 0.7955], ["Si", 0.4435, 0.3896, 0.6344], ["O", 0.2678, 0.9333, 0.8261], ["O", 0.2459, 0.8262, 0.7417], ["Si", 0.7243, 0.8945, 0.2981], ["O", 0.7412, 0.6385, 0.5063], ["O", 0.9721, 0.5573, 0.4677], ["Mg", 0.2051, 0.4158, 0.4795], ["O", 0.4964, 0.6417, 0.5611], ["O", 0.4729, 0.3183, 0.5075], ["O", 0.9328, 0.2959, 0.5214], ["O", 0.731, 0.8639, 0.5332], ["O", 0.2281, 0.5142, 0.3176], ["Si", 0.6532, 0.2273, 0.7129], ["Si", 0.0007, 0.9531, 0.8526], ["Mg", 0.9119, 0.2312, 0.6722], ["O", 0.8062, 0.5726, 0.6731], ["O", 0.9381, 0.882, 0.7081], ["Mg", 0.3309, 0.8358, 0.6096], ["O", 0.2751, 0.32, 0.3573], ["Si", 0.3953, 0.6788, 0.4514], ["Mg", 0.6506, 0.9693, 0.4155], ["O", 0.8641, 0.3331, 0.3147], ["O", 0.2334, 0.3163, 0.2639], ["O", 0.2598, 0.4134, 0.546], ["O", 0.4458, 0.9689, 0.657], ["O", 0.2656, 0.6383, 0.5953], ["Mg", 0.9777, 0.5408, 0.314], ["O", 0.2321, 0.9381, 0.5831], ["Si", 0.907, 0.3095, 0.579], ["Mg", 0.1419, 0.7162, 0.4897], ["Mg", 0.8541, 0.5409, 0.5221], ["O", 0.6053, 0.6095, 0.7507], ["O", 0.2267, 0.5951, 0.6991], ["O", 0.1983, 0.3737, 0.8035], ["O", 0.7087, 0.5896, 0.2685], ["O", 0.5233, 0.1219, 0.5544], ["Si", 0.2977, 0.4149, 0.3111], ["O", 0.45, 0.3393, 0.6875], ["Si", 0.8372, 0.1875, 0.3374], ["Mg", 0.5361, 0.9592, 0.7151], ["O", 0.7127, 0.8803, 0.3566], ["O", 0.0829, 0.1552, 0.7459], ["H", 0.8769, 0.7727, 0.186], ["H", 0.5188, 0.7103, 0.2785], ["H", 0.2465, 0.3607, 0.2332], ["H", 0.7042, 0.0734, 0.2666], ["H", 0.0879, 0.9632, 0.927], ["H", 0.2533, 0.9639, 0.8568], ["H", 0.7856, 0.9172, 0.8438], ["H", 0.2851, 0.5901, 0.9032]]}, "structure_after_r2scan": {"lattice_angstrom": [[11.0, 0.0, 0.0], [-5.5, 9.526, 0.0], [0.0, 0.0, 27.881]], "sites_fractional": [["Mo", 0.2029, 0.7107, 0.0573], ["S", 0.8694, 0.377, 0.0014], ["S", 0.8696, 0.3772, 0.1134], ["Mo", 0.3698, 0.0438, 0.0577], ["S", 0.0361, 0.7103, 0.0012], ["S", 0.0368, 0.71, 0.1133], ["Mo", 0.2025, 0.2108, 0.0578], ["S", 0.8693, 0.8771, 0.0016], ["S", 0.8689, 0.8773, 0.1131], ["Mo", 0.3696, 0.5438, 0.0576], ["S", 0.0363, 0.2105, 0.0014], ["S", 0.0358, 0.2108, 0.1136], ["Mo", 0.5362, 0.877, 0.0574], ["S", 0.2032, 0.544, 0.0015], ["S", 0.2026, 0.5438, 0.1134], ["Mo", 0.5361, 0.377, 0.0577], ["S", 0.2032, 0.0446, 0.0022], ["S", 0.2025, 0.0433, 0.1137], ["Mo", 0.7023, 0.7099, 0.0574], ["S", 0.3693, 0.3769, 0.0017], ["S", 0.3694, 0.3773, 0.1138], ["Mo", 0.8695, 0.0443, 0.0574], ["S", 0.5359, 0.7101, 0.0014], ["S", 0.5361, 0.7104, 0.1135], ["Mo", 0.7027, 0.2104, 0.0575], ["S", 0.3697, 0.8774, 0.0014], ["S", 0.3695, 0.8768, 0.1135], ["Mo", 0.8696, 0.5439, 0.0574], ["S", 0.5361, 0.2105, 0.0016], ["S", 0.5363, 0.2103, 0.1136], ["Mo", 0.036, 0.8765, 0.0575], ["S", 0.7024, 0.5434, 0.0015], ["S", 0.7031, 0.5437, 0.1136], ["Mo", 0.036, 0.377, 0.0574], ["S", 0.7029, 0.0438, 0.0014], ["S", 0.7026, 0.0437, 0.1135], ["Si", 0.6043, 0.5152, 0.3143], ["O", 0.3336, 0.4512, 0.6315], ["Si", 0.2584, 0.5189, 0.8245], ["O", 0.8906, 0.5174, 0.3776], ["O", 0.0411, 0.1068, 0.5518], ["Mg", 0.5254, 0.9775, 0.5097], ["O", 0.8422, 0.4138, 0.5792], ["O", 0.4518, 0.7628, 0.7474], ["Mg", 0.0851, 0.8036, 0.6997], ["Mg", 0.1019, 0.1528, 0.3885], ["Si", 0.0643, 0.0717, 0.4978], ["Mg", 0.0962, 0.5424, 0.6443], ["Mg", 0.1007, 0.7529, 0.8018], ["O", 0.7023, 0.3069, 0.4928], ["Si", 0.9619, 0.4705, 0.4187], ["O", 0.1083, 0.4767, 0.4021], ["O", 0.6831, 0.1135, 0.3661], ["Si", 0.8499, 0.5071, 0.7122], ["Mg", 0.8175, 0.7636, 0.7667], ["O", 0.567, 0.2999, 0.4175], ["Si", 0.3242, 0.5357, 0.5832], ["O", 0.7973, 0.1467, 0.6025], ["O", 0.0198, 0.6982, 0.5449], ["O", 0.9479, 0.1469, 0.3543], ["O", 0.7078, 0.0725, 0.474], ["Mg", 0.5184, 0.4983, 0.5178], ["O", 0.6904, 0.8301, 0.7933], ["O", 0.9404, 0.9119, 0.4852], ["O", 0.1593, 0.6845, 0.3457], ["O", 0.6176, 0.2389, 0.655], ["O", 0.1078, 0.1095, 0.8362], ["O", 0.3168, 0.2131, 0.6083], ["O", 0.5653, 0.4562, 0.5984], ["O", 0.0738, 0.9149, 0.8984], ["O", 0.7051, 0.3763, 0.7396], ["Si", 0.7666, 0.7747, 0.3846], ["O", 0.9453, 0.6397, 0.7474], ["O", 0.931, 0.8456, 0.3822], ["Si", 0.6026, 0.7978, 0.576], ["O", 0.3718, 0.6655, 0.3924], ["Mg", 0.3462, 0.1216, 0.5511], ["Si", 0.7792, 0.7888, 0.4913], ["Mg", 0.5919, 0.0778, 0.6089], ["Si", 0.5392, 0.2462, 0.4724], ["O", 0.4213, 0.5397, 0.4643], ["O", 0.1789, 0.8418, 0.4372], ["Mg", 0.4129, 0.2665, 0.3756], ["O", 0.4944, 0.1174, 0.7365], ["O", 0.919, 0.4238, 0.6869], ["O", 0.6951, 0.8276, 0.6242], ["O", 0.9639, 0.6982, 0.298], ["O", 0.43, 0.069, 0.4629], ["O", 0.9502, 0.8425, 0.6057], ["Si", 0.8003, 0.2368, 0.4793], ["Si", 0.5446, 0.6993, 0.7781], ["O", 0.4284, 0.6022, 0.8191], ["Si", 0.2739, 0.6908, 0.7423], ["O", 0.5699, 0.3597, 0.3274], ["O", 0.2069, 0.4983, 0.8796], ["O", 0.7661, 0.0534, 0.2846], ["Mg", 0.7026, 0.3194, 0.3666], ["O", 0.7263, 0.1321, 0.7122], ["O", 0.915, 0.7451, 0.209], ["Mg", 0.3779, 0.1124, 0.6639], ["O", 0.3314, 0.2351, 0.7799], ["Mg", 0.047, 0.763, 0.3721], ["O", 0.711, 0.7858, 0.4382], ["O", 0.2518, 0.0922, 0.4004], ["O", 0.5198, 0.8825, 0.5735], ["O", 0.2451, 0.6144, 0.4819], ["O", 0.9728, 0.8328, 0.8129], ["Si", 0.0678, 0.8006, 0.5907], ["O", 0.0089, 0.1092, 0.6557], ["Mg", 0.8883, 0.9862, 0.5954], ["O", 0.0929, 0.1945, 0.4593], ["O", 0.4606, 0.5176, 0.3004], ["Si", 0.861, 0.7207, 0.2643], ["Si", 0.2249, 0.5936, 0.3645], ["Si", 0.2628, 0.0078, 0.4458], ["O", 0.8533, 0.9372, 0.8722], ["Si", 0.0475, 0.0375, 0.7005], ["O", 0.8397, 0.8553, 0.2786], ["Mg", 0.7064, 0.4167, 0.6218], ["Mg", 0.1515, 0.2527, 0.5991], ["Mg", 0.7973, 0.7408, 0.652], ["O", 0.5711, 0.8012, 0.27], ["O", 0.4942, 0.8308, 0.4619], ["O", 0.1876, 0.0184, 0.6997], ["O", 0.0348, 0.3524, 0.6121], ["Mg", 0.3178, 0.0444, 0.7695], ["O", 0.2037, 0.0503, 0.4947], ["Mg", 0.5041, 0.3921, 0.7468], ["O", 0.6772, 0.6203, 0.3602], ["O", 0.8651, 0.302, 0.4271], ["Si", 0.1776, 0.2143, 0.791], ["O", 0.0912, 0.7234, 0.6386], ["O", 0.2058, 0.6165, 0.7959], ["Si", 0.426, 0.3699, 0.6307], ["O", 0.2632, 0.9266, 0.8263], ["O", 0.2393, 0.8192, 0.7425], ["Si", 0.7193, 0.8842, 0.2974], ["O", 0.7343, 0.6299, 0.5065], ["O", 0.9662, 0.5479, 0.467], ["Mg", 0.202, 0.4057, 0.48], ["O", 0.4883, 0.6339, 0.5639], ["O", 0.458, 0.3024, 0.5045], ["O", 0.9238, 0.2885, 0.52], ["O", 0.7223, 0.8536, 0.5335], ["O", 0.224, 0.5069, 0.3166], ["Si", 0.6453, 0.2221, 0.7113], ["Si", 0.9981, 0.9489, 0.8537], ["Mg", 0.9012, 0.2257, 0.6707], ["O", 0.787, 0.5667, 0.6713], ["O", 0.921, 0.8707, 0.7071], ["Mg", 0.3287, 0.8291, 0.6078], ["O", 0.2702, 0.3103, 0.3546], ["Si", 0.3906, 0.6665, 0.4524], ["Mg", 0.6408, 0.9579, 0.4147], ["O", 0.8583, 0.323, 0.3143], ["O", 0.2259, 0.3107, 0.2612], ["O", 0.2528, 0.405, 0.5468], ["O", 0.4379, 0.9612, 0.6566], ["O", 0.2569, 0.6296, 0.5961], ["Mg", 0.9772, 0.5315, 0.3133], ["O", 0.2284, 0.9257, 0.581], ["Si", 0.8971, 0.3017, 0.5775], ["Mg", 0.1358, 0.7064, 0.4902], ["Mg", 0.8458, 0.5325, 0.5207], ["O", 0.5931, 0.5985, 0.7508], ["O", 0.2185, 0.5881, 0.6993], ["O", 0.1885, 0.3653, 0.8007], ["O", 0.7041, 0.5816, 0.2676], ["O", 0.5143, 0.1114, 0.5531], ["Si", 0.2922, 0.407, 0.3089], ["O", 0.4446, 0.3275, 0.684], ["Si", 0.8299, 0.1762, 0.3366], ["Mg", 0.5283, 0.9533, 0.7149], ["O", 0.7047, 0.8679, 0.3556], ["O", 0.0678, 0.1397, 0.7461], ["H", 0.8885, 0.7999, 0.1893], ["H", 0.5144, 0.7009, 0.2765], ["H", 0.2571, 0.355, 0.2305], ["H", 0.6967, 0.0616, 0.2657], ["H", 0.0865, 0.9651, 0.9279], ["H", 0.2528, 0.9578, 0.8574], ["H", 0.7801, 0.907, 0.8475], ["H", 0.2573, 0.5687, 0.9035]]}, "definitions": "The barrier for holes is the channel's valence edge less the insulator's, and that for electrons is the insulator's conduction edge less the channel's. By our own rule, the glass's valence edge passes over one filled level for every 20 anions, which in oxides usually puts it 0.2 to 0.7 eV under the highest, and with nitrogen can put it further. Its conduction edge passes over up to as many empty levels that are spread over fewer than ten atoms.", "run_times": ["r²SCAN and HSE06 on the channel in our DFT code, 2 runs (3 to 12 atoms): 8 to 30 s each on 16 vCPUs (AMD EPYC, Intel Xeon).", "melt, quench and vibrations of the glass with PET-MAD, 6 runs (120 atoms): 3,242 to 4,259 s each on 4 vCPUs (AMD EPYC).", "r²SCAN relaxation of the glass in our DFT code, 6 runs (120 atoms): 161 to 710 s each on 16 vCPUs (Intel Xeon).", "levels of the glass in our DFT code, once with HSE06 and twice with dielectric-dependent PBE0, 6 runs (120 atoms): 285 to 844 s each on 16 vCPUs (AMD EPYC, Intel Xeon).", "melt and quench of the film with PET-MAD, 16 runs (147 atoms): 1,619 to 2,814 s each on 4 vCPUs (AMD EPYC).", "relaxation of the sheet on the film with PET-MAD and D3, 16 runs (183 atoms): 581 to 711 s each on 4 vCPUs (AMD EPYC).", "r²SCAN+rVV10 relaxation of the stack in our DFT code, 16 runs (183 atoms): 52 to 337 s each on 16 vCPUs (AMD EPYC, Intel Xeon)."]}